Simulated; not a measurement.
{"formula": "Na2S", "space_group": "Fm-3m", "property": "electronic permittivity and Born charges", "method": {"name": "HSE06 perturbation theory, with the ions held, on the structure from r²SCAN", "program": "dft", "known_error": "In our tests of HSE06 on 19 crystals without moments, the electronic permittivity was typically 2% from the measured one, and at worst 35% too low."}, "notes": ["The indices and the reflectance, at normal incidence, hold well below the gap and above the vibrations, and the polarisability is by Clausius and Mossotti's relation.", "The structure's stability wasn't tested in HSE06.", "The remaining notes are on the crystal's structure and ground state.", "The gap in r²SCAN is typically 20 to 30% too narrow, by our tests."], "caution": "The crystal's structure or ground state is in some doubt; see the notes after the results.", "structure": {"cell": {"a": 6.509}, "sites": [["Na", "8c", 0.25, 0.25, 0.25], ["S", "4a", 0, 0, 0]], "relaxed_in": "r²SCAN", "starting_structure": "a measured one from the Crystallography Open Database"}, "values": {"electronic_permittivity": 3.17, "refractive_index": 1.78, "principal_refractive_indices": [1.781, 1.781, 1.781], "birefringence": 0.0, "reflectance_below_the_gap": 0.079, "electronic_polarisability_Å3_per_formula_unit": 6.91, "electronic_permittivity_tensor": [[3.17, 0, 0], [0, 3.17, 0], [0, 0, 3.17]], "born_charges_e": [{"site": "Na", "mean": 0.96}, {"site": "S", "mean": -1.93}]}, "ground_state": {"method": "r²SCAN", "program": "dft", "energy_above_hull_meV_per_atom": 0, "magnetic_order": "none"}, "notes_on_the_results": {"notes": ["The remaining notes are on the crystal's structure and ground state.", "Learned potentials relaxed some other structures of this formula and put them higher, and DFT didn't calculate them, so one may still be lower."]}, "run_times": {"this_property": ["HSE06 single point (3 atoms, 4×4×4 k-mesh): 12 s on 16 vCPUs (Intel Xeon).", "HSE06 DFPT permittivity and Born charges with their ground state (3 atoms, 4×4×4 k-mesh, 4×4×4 k-mesh for the field's response in a reduced basis, 8×8×8 k-mesh for the sum of the electric susceptibility, 3×3×3 k-mesh for the exact exchange in that response): 1.7 min on 16 vCPUs (Intel Xeon).", "Together these used 30 vCPU-minutes."]}}